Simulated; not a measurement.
{"title": "NH₂(g) + H* → NH₃(g), at a surface Al atom on H-covered AlN(0001)", "sort": "abstraction by a radical", "process": "epitaxy on AlN from the vapour, or its doping, pretreatment or contamination", "equation": "NH₂(g) + H* → NH₃(g)", "surface": "H-covered AlN(0001): the face that ends in Al. Three top atoms in four bear H. The site is a surface Al atom. In the equation, * marks a group on the surface.", "molecules": ["the amino radical"], "series": [{"series": "abstraction by a radical, as the reaction changes (crystal: AlN; face: (0001); cover of the other sites: H; at a surface Al atom, with one top atom in four uncovered)", "what_changes": "the reaction", "here": "NH₂(g) + H* → NH₃(g)"}, {"series": "abstraction by a radical, as the crystal changes (reaction: NH₂(g) + H* → NH₃(g); face: (0001); cover of the other sites: H)", "what_changes": "the crystal", "here": "AlN, at a surface Al atom, with one top atom in four uncovered"}, {"series": "abstraction by a radical, as the face changes (reaction: NH₂(g) + H* → NH₃(g); crystal: AlN; cover of the other sites: H)", "what_changes": "the face", "here": "(0001), at a surface Al atom, with one top atom in four uncovered"}], "method": {"slab": "The slab has 8 atomic layers, and was built at the bulk's r²SCAN+rVV10 lattice constants. Its lowest two layers are held, as is the underside's ending of H on three dangling bonds in four and BF₃ on the fourth. The top's reconstruction and cover were chosen, and weren't tested against others. For this record DFT relaxed all but the 45 held atoms of the slab's 126 (Al₄₈B₃N₄₈H₁₈F₉), in a periodic cell of 10.75 by 10.75 Å at 120° (1.00 nm²) that is 27.5 Å high.", "dft": "Plane-wave PAW DFT in our DFT code, with a cutoff of 570 eV (around which the plane waves fade out), a 2×2 mesh of k-points shifted from Γ by 0.5 and 0.5 of a step, Gaussian smearing of 0.02 eV and a dipole correction. Each gas is one molecule in a box, at the same cutoff. Structures were converged on r²SCAN+rVV10's own forces, to 0.03 eV/Å unless a doubt says otherwise, by our optimiser, in which a learned potential only chooses the next point. Each energy is then a single point with a search for lower electronic states, magnetic ones included. The values in HSE06-D3(BJ), rev-vdW-DF2 and RPBE are such single points on r²SCAN+rVV10's structures, and not those methods' own minima or saddles. RPBE has no dispersion term, so can put a state that dispersion binds, as it does a large adsorbed molecule, far too high.", "search": "Paths were searched with the potential PET-MAD (PET-MAD-S 1.6, learned from r²SCAN without spin), with D3(BJ) added. From 1 choice of reacting atoms it relaxed 80 poses with the bonds half made, tried to climb from 16 of them to saddles, and drove the bonds from 10 other starts, and found 10 paths, repeats included. One of the lowest paths was then tried in DFT. A lower path, or another reaction altogether, may exist. Any barrier between the gas and the path's start wasn't searched for in DFT.", "zero_point_terms": "They are harmonic, from the vibrations of 8 atoms at and around the reacting bonds, with all the others held. Each is for r²SCAN+rVV10's own states, and needn't suit a method whose value is between others.", "warnings": "The optimiser's points go through the program's interface for dynamics, which can warn of a trajectory's energy whenever the search jumps to an unrelated structure. A real change of electronic state at a given structure shows against its single point, and is then listed as a doubt."}, "known_errors": ["This sort of step missed our check against measurements. Against 3 measured activation energies for an H atom to take hydrogen from silicon or diamond, with zero-point terms added and the lowest of our mechanisms for each, r²SCAN+rVV10 was off by 0.15 eV on average (131% of their mean size), and too low in each. Most of that error is diamond's, as silicon has almost no barrier.", "In 94 random steps of this kind, a second search with two to four times the tries found a path more than 0.1 eV lower, or one with no barrier, in 6, where barriers averaged 1.0 eV. Six slower ones hadn't ended, and neither search can find a mechanism that wasn't among its routes.", "On our structures, mostly of non-metals, VASP's single points repeated 133 of r²SCAN+rVV10's barriers to 0.008 eV on average (1% of their mean size), and 159 reaction energies to 0.012 eV (1%). A finer k-mesh moved such values by under 0.01 eV on average (under 1%), and by 0.17 eV at most.", "Energies are electronic ones, extrapolated to no smearing, with no zero-point, thermal or entropy terms and no spin–orbit coupling. They hold for this slab and coverage, and the slab's size wasn't varied for this case."], "reacting_bonds": {"site_and_mechanism": "the radical bonds to the H atom", "bonds_to_form": ["N127–H125"], "bonds_to_break": ["Al6–H125"]}, "outcome": "No barrier was found along this path. DFT followed it downhill to the reacted state. It starts 2.53 eV below the reactants apart, with the gas's nearest atom 1.9 Å from one of the surface's. That took a rough scan of the bonds' lengths out of a shallow minimum, which rose by no more than 0.01 eV. The path's largest rise is from the path's end to the products apart.", "values": [{"quantity": "barrier from the path's start to its end", "definition": "No saddle was found, in r²SCAN+rVV10. The other methods didn't test that.", "eV": {"r²SCAN+rVV10": 0.0}}, {"quantity": "largest rise", "definition": "Each method's own largest rise from one state to a later one, between the reactants and the products, among the states that it calculated. In r²SCAN+rVV10 it's from the path's end to the products apart.", "eV": {"r²SCAN+rVV10": 2.67, "HSE06-D3(BJ)": 2.67, "rev-vdW-DF2": 2.43, "RPBE": 1.91}, "agreement": "The slab's 3 methods with dispersion span 0.24 eV, or 9% of r²SCAN+rVV10's value.", "zero_point_term_to_add_eV": {"r²SCAN+rVV10": -0.14}}, {"quantity": "adsorption energy", "definition": "The energy of the path's start less that of the reactants apart. It's negative where the gas binds, before it reacts. Only places near the reacting sites were searched.", "eV": {"r²SCAN+rVV10": -2.53, "HSE06-D3(BJ)": -2.42, "rev-vdW-DF2": -2.5, "RPBE": -1.94}, "agreement": "The slab's 3 methods with dispersion agree on the sign, and span 0.11 eV, or 4% of r²SCAN+rVV10's value. RPBE, without dispersion, has the same sign as r²SCAN+rVV10.", "zero_point_term_to_add_eV": {"r²SCAN+rVV10": 0.14}}, {"quantity": "reaction energy", "definition": "The energy of the products apart less that of the reactants apart. It's negative where the step releases energy. The surface after was relaxed from this path's end, and may not be in its lowest form.", "eV": {"r²SCAN+rVV10": -1.09, "HSE06-D3(BJ)": -1.12, "rev-vdW-DF2": -1.25, "RPBE": -1.26}, "agreement": "The slab's 3 methods with dispersion agree on the sign, and span 0.16 eV, or 15% of r²SCAN+rVV10's value. RPBE, without dispersion, has the same sign as r²SCAN+rVV10.", "zero_point_term_to_add_eV": {"r²SCAN+rVV10": 0.21}}, {"quantity": "reaction energy before anything leaves", "definition": "The energy of the path's end less that of the reactants apart.", "eV": {"r²SCAN+rVV10": -3.76, "HSE06-D3(BJ)": -3.79, "rev-vdW-DF2": -3.68, "RPBE": -3.17}, "agreement": "The slab's 3 methods with dispersion agree on the sign, and span 0.11 eV, or 3% of r²SCAN+rVV10's value. RPBE, without dispersion, has the same sign as r²SCAN+rVV10.", "zero_point_term_to_add_eV": {"r²SCAN+rVV10": 0.35}}, {"quantity": "desorption energy of what leaves", "definition": "The energy of the products apart less that of the path's end. It includes the surface's relaxation afterwards, and no barrier to it was searched for.", "eV": {"r²SCAN+rVV10": 2.67, "HSE06-D3(BJ)": 2.67, "rev-vdW-DF2": 2.43, "RPBE": 1.91}, "agreement": "The slab's 3 methods with dispersion agree on the sign, and span 0.24 eV, or 9% of r²SCAN+rVV10's value. RPBE, without dispersion, has the same sign as r²SCAN+rVV10.", "zero_point_term_to_add_eV": {"r²SCAN+rVV10": -0.14}}], "states": {"about": "All of these are r²SCAN+rVV10's, unless a key names another method. An atom's number is its place in the cell, and a bonded neighbour is any atom within about 1.3 times the sum of the covalent radii, which at a saddle can be a mere contact. Energies count from the surface before the step, with any arriving gas far away. Stiff vibrations are the harmonic ones above 1300 cm⁻¹, of the atoms around the reacting bonds alone. Atoms' moments are Hirshfeld's. A slab's gap and edges are those of the whole thin slab at its k-points, surface states and underside included, so they aren't the material's own. Those points omit Γ, so they can overstate even the slab's gap, and serve only to compare states. Where a molecule has no bound empty level, its LUMO is a state of its box. The dipole is the whole cell's, and is positive where its positive end is on top.", "in_order": [{"state": "the surface before the step", "is": "a minimum", "lengths_Å": {"Al6–H125": 1.58}, "stiff_vibrations_per_cm": [1946], "bonded_neighbours_Å": {"Al6": "H125 1.58, N17 1.91, N16 1.93, N20 1.93", "H125": "Al6 1.58"}, "bader_charges_e": {"Al6": 2.44, "H125": -0.74}, "gap_eV": {"r²SCAN+rVV10": 4.08, "HSE06-D3(BJ)": 4.86}, "band_edges_from_the_vacuum_eV": {"r²SCAN+rVV10": {"highest_filled": -8.15, "lowest_empty": -4.07}, "HSE06-D3(BJ)": {"highest_filled": -8.65, "lowest_empty": -3.79}}, "dipole_e_Å": -0.35}, {"state": "the arriving gas", "is": "a molecule of NH₂", "stiff_vibrations_per_cm": [1535, 3362, 3455], "bonded_neighbours_Å": {"N127": "H128 1.03, H129 1.03"}, "bader_charges_e": {"N127": -0.67}, "moments_muB": {"molecule": 1.0, "N127": 0.9}, "homo_lumo_gap_eV": {"r²SCAN+rVV10": 3.94, "HSE06-D3(BJ)": 5.17}}, {"state": "the path's start", "is": "a minimum", "energy_eV": -2.53, "lengths_Å": {"N127–H125": 2.78, "Al6–H125": 1.61}, "stiff_vibrations_per_cm": [1519, 1791, 3430, 3536], "bonded_neighbours_Å": {"Al6": "H125 1.61, N17 1.90, N16 1.90, N20 1.92", "H125": "Al6 1.61", "N127": "H128 1.02, H129 1.02, Al1 1.92"}, "bader_charges_e": {"Al6": 2.44, "H125": -0.7, "N127": -1.07, "sum over the atoms from the gas": -0.15}, "moments_muB": {"cell": 1.0, "N127": 0.7}, "gap_eV": {"r²SCAN+rVV10": 1.09, "HSE06-D3(BJ)": 1.89}, "dipole_e_Å": 0.13, "other_bonds_since_the_reactants": "Al1–N127 formed"}, {"state": "the path's end", "is": "a minimum", "energy_eV": -3.76, "lengths_Å": {"N127–H125": 1.02, "Al6–H125": 3.16}, "stiff_vibrations_per_cm": [1334, 1615, 1619, 3347, 3432, 3454], "bonded_neighbours_Å": {"Al6": "N17 1.91, N16 1.92, N20 1.93", "H125": "N127 1.02", "N127": "H125 1.02, H129 1.02, H128 1.02, Al1 1.97"}, "bader_charges_e": {"Al6": 1.8, "H125": 0.43, "N127": -1.34}, "moments_muB": {"cell": 1.0, "Al6": 0.55}, "gap_eV": {"r²SCAN+rVV10": 1.61, "HSE06-D3(BJ)": 2.05}, "dipole_e_Å": 0.22, "other_bonds_since_the_reactants": "Al1–N127 formed"}, {"state": "the surface after the step", "is": "a minimum", "bonded_neighbours_Å": {"Al6": "N17 1.91, N16 1.94, N20 1.94"}, "bader_charges_e": {"Al6": 1.82}, "moments_muB": {"cell": 1.0, "Al6": 0.56}, "gap_eV": {"r²SCAN+rVV10": 1.4, "HSE06-D3(BJ)": 1.84}, "band_edges_from_the_vacuum_eV": {"r²SCAN+rVV10": {"highest_filled": -5.49, "lowest_empty": -4.09}, "HSE06-D3(BJ)": {"highest_filled": -5.68, "lowest_empty": -3.85}}, "dipole_e_Å": -0.28}, {"state": "the leaving gas", "is": "a molecule of NH₃", "lengths_Å": {"N127–H125": 1.01}, "stiff_vibrations_per_cm": [1668, 1669, 3474, 3593, 3593], "bonded_neighbours_Å": {"H125": "N127 1.01", "N127": "H128 1.01, H129 1.01, H125 1.01"}, "bader_charges_e": {"H125": 0.35, "N127": -1.05}, "homo_lumo_gap_eV": {"r²SCAN+rVV10": 6.23, "HSE06-D3(BJ)": 6.76}}]}, "structures": {"about": "Positions in Å of the reacting groups and the atoms that hold them, with the vacuum along +z. The slab is periodic in its plane, so two bonded atoms may be printed a cell apart. The minima and saddles are r²SCAN+rVV10's.", "the path's start": "Al1 3.58 0.02 16.01; Al6 3.58 3.07 16.13; N16 4.49 1.55 15.44; N17 1.79 3.10 15.47; N20 4.48 4.64 15.48; H125 3.59 2.98 17.73; N127 3.48 0.21 17.92; H128 2.68 -0.08 18.48; H129 4.21 0.63 18.49", "the path's end": "Al1 3.58 0.00 16.03; Al6 3.56 3.10 16.15; N16 4.48 1.55 15.47; N17 1.78 3.11 15.46; N20 4.49 4.65 15.46; H125 3.61 0.88 18.40; N127 3.59 -0.06 17.99; H128 2.75 -0.53 18.34; H129 4.40 -0.57 18.34"}, "run_times": ["relaxations with the learned potential PET-MAD and D3(BJ) (126 atoms): 29 s on 8 vCPUs (Intel Xeon).", "search for the step's paths with the learned potential PET-MAD and D3(BJ) (129 atoms): 1,098 s on 16 vCPUs (Intel Xeon).", "r²SCAN+rVV10 relaxation in our DFT code, with the learned potential PET-MAD choosing the steps, 2 runs (125 to 126 atoms): 48 to 1,113 s each on 16 vCPUs (AMD EPYC, Intel Xeon).", "r²SCAN+rVV10 single point in our DFT code, with a search for lower electronic states, 4 runs (125 to 129 atoms): 72 to 329 s each on 16 vCPUs (AMD EPYC, Intel Xeon).", "r²SCAN+rVV10 relaxation of a molecule in our DFT code, with the learned potential PET-MAD choosing the steps, 2 runs (3 to 4 atoms): 25 to 26 s each on 8 vCPUs (AMD EPYC, Intel Xeon).", "r²SCAN+rVV10 single point of a molecule in our DFT code, with a search for lower electronic states, 2 runs (3 to 4 atoms): 17 to 31 s each on 8 vCPUs (AMD EPYC, Intel Xeon).", "r²SCAN+rVV10 search for saddles and their ends in our DFT code, with the learned potential PET-MAD choosing the steps (129 atoms): 2,454 s on 16 vCPUs (Intel Xeon 6975P-C).", "rev-vdW-DF2 single point of a molecule in our DFT code, with a search for lower electronic states, 2 runs (3 to 4 atoms): 20 to 33 s each on 8 vCPUs (AMD EPYC 9755, Intel Xeon).", "RPBE single point of a molecule in our DFT code, with a search for lower electronic states, 2 runs (3 to 4 atoms): 10 to 20 s each on 8 vCPUs (AMD EPYC 9755, Intel Xeon).", "HSE06-D3(BJ) single point of a molecule in our DFT code, with a search for lower electronic states, 2 runs (3 to 4 atoms): 21 to 22 s each on 8 vCPUs (AMD EPYC 9755, Intel Xeon).", "rev-vdW-DF2 single point in our DFT code, with a search for lower electronic states (126 atoms): 51 s on 16 vCPUs (AMD EPYC).", "RPBE single point in our DFT code, with a search for lower electronic states (126 atoms): 41 s on 16 vCPUs (AMD EPYC).", "HSE06-D3(BJ) single point in our DFT code, with a search for lower electronic states (126 atoms): 20 s on one H200.", "rev-vdW-DF2 single points on 3 structures in our DFT code, with a search for lower electronic states (129 atoms): 464 s on 16 vCPUs (Intel Xeon 6975P-C).", "RPBE single points on 3 structures in our DFT code, with a search for lower electronic states (129 atoms): 289 s on 16 vCPUs (Intel Xeon).", "HSE06-D3(BJ) single points on 3 structures in our DFT code, with a search for lower electronic states (129 atoms): 53 s on one H100.", "r²SCAN+rVV10 force constants by finite differences in our DFT code, 4 runs (125 to 129 atoms): 237 to 1,827 s each on 16 vCPUs (AMD EPYC, Intel Xeon).", "r²SCAN+rVV10 force constants by finite differences in our DFT code, 2 runs (3 to 4 atoms): 91 to 131 s each on 8 vCPUs (AMD EPYC, Intel Xeon)."]}